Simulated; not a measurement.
{"formula": "Pb2VO2(SeO3)2Cl", "space_group": "P2_1", "property": "relaxed structure and ground state", "method": {"name": "optB88-vdW", "program": "VASP 6.6.1", "in_general": "The crystal is relaxed with density functional theory in VASP, a plane-wave PAW code, using optB88-vdW, a nonlocal van der Waals functional, with spin. DFT starts from a learned potential's guess (PET-MAD or PET-OMat) where that lies near the starting structure, and from the starting structure too where the guess goes far. A few collinear magnetic orders are tried wherever a moment survives, and the relaxation keeps the starting symmetry unless such an order lowers it. All this is at 0 K, for perfectly ordered crystals, without zero-point energy, spin–orbit coupling or a Hubbard U. VASP gives the energies, forces and stresses, and our own optimiser moves the atoms and the cell, with the stress corrected for the finite cutoff.", "caveats": ["Spin–orbit coupling, which is left out, may narrow this gap. In our tests on 186 insulators with lead, pooled over methods from PBE and r²SCAN to hybrids and G₀W₀, it took 0.3 eV off the gap in the median, and up to 1.4."]}, "structure": {"cell": {"a": 8.367, "b": 5.335, "c": 10.704, "beta": 111.46}, "sites": [["Pb", "2a", 0.178, 0, 0.1851], ["Pb", "2a", 0.2944, 0.4635, 0.5088], ["V", "2a", 0.3505, 0.4892, 0.9432], ["Se", "2a", 0.128, 0.9761, 0.8057], ["Se", "2a", 0.4944, 0.4588, 0.2732], ["Cl", "2a", 0.1198, 0.9504, 0.4517], ["O", "2a", 0.0866, 0.4212, 0.2583], ["O", "2a", 0.1294, 0.2516, 0.8924], ["O", "2a", 0.1852, 0.7526, 0.9421], ["O", "2a", 0.3261, 0.3843, 0.1255], ["O", "2a", 0.3312, 0.5337, 0.7861], ["O", "2a", 0.4237, 0.7253, 0.3289], ["O", "2a", 0.4432, 0.2397, 0.3746], ["O", "2a", 0.4712, 0.1654, 0.964]], "relaxed_in": "optB88-vdW", "starting_structure": "a measured one from the Crystallography Open Database", "before_relaxation": {"space_group": "P2_1", "cell": {"a": 8.333, "b": 5.317, "c": 10.71, "beta": 111.7}, "sites": [["Pb", "2a", 0.1767, 0, 0.1829], ["Pb", "2a", 0.2927, 0.458, 0.5025], ["V", "2a", 0.3467, 0.4774, 0.9432], ["Se", "2a", 0.125, 0.9668, 0.808], ["Se", "2a", 0.4919, 0.4532, 0.2748], ["Cl", "2a", 0.1195, 0.9442, 0.4466], ["O", "2a", 0.0885, 0.4186, 0.2591], ["O", "2a", 0.1312, 0.2324, 0.8981], ["O", "2a", 0.174, 0.7419, 0.9349], ["O", "2a", 0.3269, 0.3834, 0.1282], ["O", "2a", 0.3293, 0.5123, 0.7878], ["O", "2a", 0.424, 0.7131, 0.3324], ["O", "2a", 0.4433, 0.233, 0.3738], ["O", "2a", 0.4784, 0.1561, 0.9692]]}}, "values": {"volume_Å3_per_atom": 15.88, "density_g_per_cm3": 5.88, "formation_energy_eV_per_atom": -1.512, "band_gap_eV": 1.41, "least_direct_gap_eV": 1.46, "magnetic_order": "none"}, "measured": ["Measured at an unlisted temperature: a = 8.333 Å, b = 5.317 Å, c = 10.710 Å and β = 111.70° (Cao et al., Inorganic Chemistry, 2014; COD 4340646). The relaxed volume is 0.9% larger. In the measured cell, the relaxed fractional coordinates put every atom within 0.10 Å of its measured place."], "notes_on_the_results": {"notes": ["Relaxed Pb₂VO₂(SeO₃)₂Cl: space group P2_1, 28 atoms in the primitive cell, 15.88 Å³ per atom, 5.88 g/cm³", "Neighbours: Pb1 has 6 O at 2.54 to 2.94 Å and 1 Cl at 3.08 Å [1 more O at 3.14 Å]. Pb2 has 6 O at 2.52 to 2.89 Å and 2 Cl at 2.93 and 3.06 Å [1 more Cl at 3.64 Å]. V has 6 O (2 at 1.65 to 1.74 and 4 at 1.97 to 2.14 Å, the nearest two 104° apart) [VO₆ octahedron, uneven bonds, angles 73 to 104°]. Se1 and Se2 have 3 O at 1.70 to 1.81 Å [SeO₃ trigonal pyramid]. Cl has 3 Pb (1 at 2.93, 1 at 3.06 and 1 at 3.08 Å). O1 has 1 Se at 1.70 Å and 2 Pb at 2.59 and 2.62 Å. O2 and O3 have 1 Se at 1.74 to 1.81 Å, 1 V at 1.97 to 2.14 Å (Se–O–V 117 to 118°) and 1 Pb at 2.74 to 2.94 Å. O4 has 1 Se at 1.74 Å, 1 V at 2.11 Å (Se–O–V 117°) and 1 Pb at 2.59 Å. O5 has 1 V at 1.65 Å and 1 Pb at 2.89 Å (V–O–Pb 164°). O6 and O7 have 1 Se at 1.73 to 1.75 Å and 3 Pb at 2.52 to 2.89 Å. O8 has 2 V at 1.74 and 1.97 Å (147° apart). The shortest V–V distance is 3.55 Å.", "DFT ends in this structure both from the starting structure and from a learned potential's guess.", "Formation energy: −1.512 eV per atom, from fcc Pb (space group Fm-3m), bcc V (space group Im-3m), trigonal Se (space group P3_121), Cl₂ molecules and O₂ molecules.", "Magnetism: no moments survive from a start with parallel spins.", "Band gap (optB88-vdW): 1.41 eV, indirect, from a point near k = (0, 0.39, 0.5) to Γ. The least direct gap is 1.46 eV, at the zone-boundary point k = (0, 0, 0.5). Spin–orbit coupling, which is left out, may narrow this gap. In our tests on 186 insulators with lead, pooled over methods from PBE and r²SCAN to hybrids and G₀W₀, it took 0.3 eV off the gap in the median, and up to 1.4. Here k is in the reciprocal axes of the conventional cell."]}, "run_times": {"this_calculation": ["The learned potential PET-OMat, first guess at the structure, which DFT may not use (28 atoms): 10 s on 4 vCPUs (Intel Xeon).", "VASP, optB88-vdW single point, 2 runs (28 atoms, 12 k-points, spin-polarised, light settings): 2.2 min each on 32 vCPUs.", "The learned potential PET-OMat, finite-difference Hessian to precondition DFT's relaxation, 3 runs (28 atoms): 14 to 16 s each on 4 vCPUs (AMD EPYC), summing to 44 s.", "VASP, optB88-vdW relaxation, 3 runs (28 atoms): from 9.5 min (9 k-points, 9 steps) to 11 min (12 k-points, 8 steps) on 32 vCPUs, summing to 31 min.", "VASP, optB88-vdW single point with band energies (28 atoms, 24 k-points, bands at 78 k-points): 8.6 min on 32 vCPUs (Intel Xeon).", "Together these used 23 vCPU-hours."]}}